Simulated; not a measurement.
{"reaction": "[Ga(HO₂)₂(H₂O)₄]⁺ + HO₂⁻ ⇌ [Ga(HO₂)₃(H₂O)₂] + 2 H₂O", "what": "Binding of HO₂⁻, to give Ga(III) with 3 × peroxide, at a net charge of 0", "ligand": {"name": "peroxide", "as_a_neutral_molecule": "H₂O₂", "SMILES_without_its_movable_protons,_and_with_its_donors_numbered": "[O-:1][O-:2]"}, "about": "An equilibrium in water at 25 °C and infinite dilution, of the sort that decides what wet etches, cleans and polishes dissolve and keep in solution. A complex here has one central atom, and is given in its lowest form found, with whatever number of bound waters that has. Ions and ligands are crossed to fill series, so many of these species would really precipitate, polymerise or react further, or form too slowly to be seen, and none of that is considered.", "series": ["Binding of HO₂⁻, to give M(III) with 3 × peroxide, at a net charge of 0", "Binding of L, with a charge of −1, to give Ga(III) with 3 × L, at a net charge of 0", "Binding of HO₂⁻, to give Ga(III) with n × peroxide, at a net charge of +3 − n"], "method": {"solvent": "There are two models of the water, both inside a continuum. The fuller one gives each solute 12 explicit outer waters, beyond any that are bound to its centre. The other has no outer waters. The continuum has no hydrogen bonds, and hydrates small or highly charged ions too weakly, so without outer waters a reaction that neutralises charge is often too favourable by many powers of ten.", "structures": "The learned potential OrbMol-v2, with a cheap continuum and corrections from DFT, searched the number of bound waters, the donors, the protons' places, the shape and the conformation. The lowest forms were then relaxed in B3LYP-D4 by PySCF, in C-PCM water with SMD's radii, with def2-SVP on H to F, def2-TZVP on heavier atoms (less the main groups' f functions), and diffuse functions on N, chalcogens and halogens. They were ranked by their free energy in ωB97M-V, the main method, less 8 kJ/mol for each bound water, which is our estimate of its gain from outer waters. The lowest was given outer waters, as were any close second and any likely form with one or two more bound waters, which may last only among outer ones. The lowest of those was then taken, by that method and the potential's vibrations, or by DFT's own where those were in doubt. It's used in every method. The model with no outer waters uses the form from which that cluster was begun, which needn't be its own lowest. Except under its clusters, a species is described below as it is with no outer waters.", "outer_waters": "The learned potential searched about 250 arrangements of the outer waters on that form, and B3LYP-D4 relaxed the whole of the likeliest cluster in which the solute keeps its protons and ligands. Its vibrations are from one-sided differences of DFT's forces, less the potential's estimate of their anharmonic error. A solute X has the chemical potential of X(H₂O)₁₂, less that of (H₂O)₁₂ at a twelfth of the liquid's concentration. One minimum so stands for the liquid's many arrangements. Bound waters may come off as it relaxes, which leaves more than 12 outer ones, and those further ones are subtracted at water's own chemical potential. The solute's conformation isn't searched again among the waters, so it may keep an inner hydrogen bond that they would really open. A free ligand, or an ion with only water's ligands, usually has the mean of two or three independent searches. Any CCSD(T) value with outer waters is ωB97M-V's, plus what CCSD(T) changes in the reaction without them, in which each proton is for this counted as H₃O⁺ less H₂O. There is none if a species has another form among the waters.", "free_energies": "All methods share the terms for nuclear motion: a rigid rotor with B3LYP-D4's unscaled harmonic vibrations, from differences of its forces, with Grimme's free-rotor entropy for modes under about 100 cm⁻¹. Small imaginary wavenumbers, which waters' nearly free turns often give, count as real. The terms include the spin's multiplicity and the symmetry number, which for a complex and its clusters is that of its donors on the nearest ideal polyhedron, halved if it's chiral and its ligand isn't. A linear complex has the whole molecule's, if that is larger. Other forms, conformers and orbital degeneracy aren't counted. Solutes are at 1 mol/L, and water is the pure liquid.", "energies": "Final energies are single points by PySCF, in the def2-TZVPD basis with density fitting, in SMD's continuum of water at 25 °C, with SMD18's radii for Br and I and at least 2 Å for each metal. Elements past Kr have def2's scalar-relativistic core potentials, and there is no other relativity, no spin–orbit coupling and no counterpoise correction. The second continuum is C-PCM, with 1.2 times the van der Waals radii (1.32 Å for H, and at least 2.4 Å for metals) and no surface tensions. The values in a vacuum are on the same structures. There most ions with two or more negative charges don't bind their last electrons, which only the basis holds in. CCSD(T) is a composite estimate of its basis limit in a vacuum, with ωB97M-V's solvation energy added: Hartree–Fock in quadruple zeta, MP2's correlation extrapolated from triple and quadruple zeta (both by PySCF), and Psi4's DLPNO-CCSD(T) less its local MP2 in triple zeta, with its normal cut-offs, but for a tight one on pairs and looser ones on triples. The bases are jun-cc-pV(n+d)Z for H, B to F and Al to Cl, cc-pwCVnZ for the d block, and aug-cc-pwCVnZ less its highest diffuse shell for the heavier p block, with core potentials from Cu on. The d block's outer cores and the heavier p block's d shells are correlated, and other cores are frozen. On 14 small reactions of ours, the local approximation was 0.014 eV (0.6% of their mean size) from canonical CCSD(T) on average, and at most 0.04 eV (3%), and bound every complex a little too weakly.", "water": "With outer waters, a water molecule's chemical potential is the step from (H₂O)₁₂ to (H₂O)₁₃, by the means of about 16 searches of each. Without them, it's that of one molecule in the continuum, at 55.34 mol/L.", "properties": "Charges, spins and Wiberg's bond orders are of ωB97M-V's orbitals in SMD, in intrinsic atomic orbitals that are built on the free atoms' Hartree–Fock orbitals. The frontier levels are that calculation's too, where the lowest empty one is often a diffuse state, and the dipole is about the centre of mass.", "tests": "Of 464 species that were searched again with twice the starts, 13 came out over 14 kJ/mol lower with outer waters, which is 2.5 powers of ten in a constant, and 13 as much higher. The largest fall was 25 kJ/mol. Of 925 searches of outer waters on ions that had several, 1 ended over 25 kJ/mol above their middle one, or the lower of two. Such a stray is left out, but wouldn't be noticed in a complex with a ligand, which nearly always has only one. In 189 reactions with no outer waters, ωB97M-V/def2-QZVPPD was 2.9 kJ/mol from the main method on average (4.2% of their free energies' mean size). In 189 reactions with no outer waters, ωB97M-V by Psi4 was 0.9 kJ/mol from the main method on average (1.3% of their free energies' mean size).", "runs": "The runs below include those on rival forms, whose warnings needn't apply to the forms that are used."}, "results": [{"model": "with 12 outer waters", "equation": "[Ga(HO₂)₂(H₂O)₄]⁺ + HO₂⁻ ⇌ [Ga(HO₂)₃(H₂O)₂] + 2 H₂O", "known_error": "Against 553 binding constants that were measured, or follow from measured constants, ωB97M-V's values with 12 outer waters were 2.5 powers of ten off on average (50% of their mean size), with a mean error of +1.8. The other methods' average misses were: PBE0-D3(BJ) 3.3, r²SCAN-D4 2.9, CCSD(T) 2.5 (on 131). Between like-charged cases that differ only in the ion or the ligand, the 2741 changes were off by 67% of their measured mean size, and 92% of the 1754 of a power of ten or more had the right sign. Within one oxidation state, the 2708 changes were off by 67% of their measured mean size, and 92% of the 1736 of a power of ten or more had the right sign. The check of ωB97M-V, whose marks were 2 powers of ten, 50% and 85%, was missed. For the 172 with a ligand that we class, like this one, as binding by two donors, the mean error was +2.3, with a standard deviation of 1.8. For the 47 with this case's charges, the mean error was +0.0, with a standard deviation of 2.1. For the 7 with this ion, the mean error was +3.3, with a standard deviation of 3.2. Too few have this ligand to give an error for those.", "scatter": "Independent searches of one solute's outer waters scatter by about 6 kJ/mol, which here is a standard deviation of about 1.5 in the value.", "log₁₀ K of binding": {"ωB97M-V": 1.3, "PBE0-D3(BJ)": 2.2, "r²SCAN-D4": 0.8, "CCSD(T)": 4.3}, "agreement": "The 4 methods agree in sign, and span 3.5, or 269% of ωB97M-V's value. They share the structures and the model of the water, whose errors aren't in that spread."}, {"model": "with no outer waters", "equation": "[Ga(HO₂)₂(H₂O)₄]⁺ + HO₂⁻ ⇌ [Ga(HO₂)₃(H₂O)₂] + 2 H₂O", "known_error": "Against 553 binding constants that were measured, or follow from measured constants, ωB97M-V's values with no outer waters were 9.3 powers of ten off on average (185% of their mean size), with a mean error of +9.3. The other methods' average misses were: PBE0-D3(BJ) 10.0, r²SCAN-D4 10.1, LC-ωPBE-D3(BJ) 10.4, CCSD(T) 9.1 (on 188). Between like-charged cases that differ only in the ion or the ligand, the 2741 changes were off by 121% of their measured mean size, and 93% of the 1754 of a power of ten or more had the right sign. Within one oxidation state, the 2708 changes were off by 120% of their measured mean size, and 93% of the 1736 of a power of ten or more had the right sign. The check of ωB97M-V, whose marks were 2 powers of ten, 50% and 85%, was missed. For the 172 with a ligand that we class, like this one, as binding by two donors, the mean error was +9.8, with a standard deviation of 4.6. For the 47 with this case's charges, the mean error was +7.4, with a standard deviation of 4.2. For the 7 with this ion, the mean error was +16.2, with a standard deviation of 8.6. Too few have this ligand to give an error for those.", "log₁₀ K of binding": {"ωB97M-V": 15.8, "PBE0-D3(BJ)": 17.0, "r²SCAN-D4": 16.4, "LC-ωPBE-D3(BJ)": 16.7, "CCSD(T)": 18.8}, "agreement": "The 5 methods agree in sign, and span 3.0, or 19% of ωB97M-V's value. They share the structures and the model of the water, whose errors aren't in that spread.", "in_another_continuum": {"ωB97M-V in C-PCM": 22.9}}], "free_energy's_parts_kJ_per_mol": {"ωB97M-V energy in a vacuum": -621.5, "ωB97M-V SMD solvation": 547.0, "B3LYP-D4 nuclear motion, with spin and symmetry": -15.8, "total with no outer waters": -90.3, "ωB97M-V change to the model with outer waters": 82.6, "total with 12 outer waters": -7.6}, "species": [{"species": "[Ga(HO₂)₂(H₂O)₄]⁺", "spin": "singlet", "coordination_number": 6, "shape": "octahedral", "opposite_each_other": ["H₂O and H₂O", "H₂O and H₂O", "O of HO₂ and O of HO₂"], "bonds_to_the_centre": [{"donor": "O of HO₂", "B3LYP-D4_lengths_Å": [1.915, 1.916], "ωB97M-V_bond_orders": [0.56, 0.56]}, {"donor": "H₂O", "B3LYP-D4_lengths_Å": [2.064, 2.066, 2.072, 2.076], "ωB97M-V_bond_orders": [0.35, 0.35, 0.34, 0.34]}], "ωB97M-V_charges_e": {"Ga": 1.32, "HO₂, on average": -0.55, "H₂O, on average": 0.2}, "the_ligands'_movable_protons_are_on": {"O": 2}, "most_positive_proton": {"on": "O", "ωB97M-V_charge_e": 0.446, "B3LYP-D4_bond_length_Å": 0.973}, "ωB97M-V_levels_eV": {"highest filled": -10.053, "lowest empty": 0.44}, "ωB97M-V_dipole_D": 4.26, "ωB97M-V_SMD_solvation_energy_kJ_per_mol": -376.4, "CCSD_T1_diagnostic": 0.0131, "B3LYP-D4_zero_point_energy_kJ_per_mol": 354.3, "symmetry_number": 8, "searched": {"relaxations by the learned potential": 528, "constitutions ranked by DFT": 49, "forms that DFT began to relax": 10}, "other_forms": [{"form": "[Ga(HO₂)₂(H₂O)₃]⁺", "spin": "singlet", "shape": "trigonal bipyramidal", "donors": {"O of HO₂": 2, "H₂O": 3}, "the_ligands'_movable_protons_are_on": {"O": 2}, "free_energy_above_it_with_no_outer_waters_kJ_per_mol": {"ωB97M-V": 16.1, "PBE0-D3(BJ)": 11.1, "r²SCAN-D4": 18.8, "LC-ωPBE-D3(BJ)": 10.3}}], "its_clusters_with_outer_waters": [{"hydrogen_bonds_given_to_the_outer_waters": 8, "hydrogen_bonds_taken_from_them": 3, "ωB97M-V_charge_on_them_e": 0.44, "B3LYP-D4_bonds_to_the_centre_Å": {"O of HO₂": [1.933, 1.94], "H₂O": [2.016, 2.029, 2.05, 2.066]}, "ωB97M-V_chemical_potential_less_that_with_no_outer_waters_kJ_per_mol": -51.0}]}, {"species": "HO₂⁻", "spin": "singlet", "the_ligands'_movable_protons_are_on": {"O": 1}, "most_positive_proton": {"on": "O", "ωB97M-V_charge_e": 0.394, "B3LYP-D4_bond_length_Å": 0.971}, "ωB97M-V_most_negative_donor's_charge_e": -0.85, "ωB97M-V_levels_eV": {"highest filled": -8.121, "lowest empty": 1.699}, "ωB97M-V_dipole_D": 3.72, "ωB97M-V_SMD_solvation_energy_kJ_per_mol": -365.7, "CCSD_T1_diagnostic": 0.021, "B3LYP-D4_zero_point_energy_kJ_per_mol": 34.9, "symmetry_number": 1, "searched": {"relaxations by the learned potential": 88, "constitutions ranked by DFT": 1, "forms that DFT began to relax": 3}, "its_clusters_with_outer_waters": [{"hydrogen_bonds_given_to_the_outer_waters": 1, "hydrogen_bonds_taken_from_them": 5, "ωB97M-V_charge_on_them_e": -0.4, "ωB97M-V_chemical_potential_less_that_with_no_outer_waters_kJ_per_mol": -34.4}, {"hydrogen_bonds_given_to_the_outer_waters": 1, "hydrogen_bonds_taken_from_them": 5, "ωB97M-V_charge_on_them_e": -0.4, "ωB97M-V_chemical_potential_less_that_with_no_outer_waters_kJ_per_mol": -32.3}, {"hydrogen_bonds_given_to_the_outer_waters": 1, "hydrogen_bonds_taken_from_them": 4, "ωB97M-V_charge_on_them_e": -0.36, "ωB97M-V_chemical_potential_less_that_with_no_outer_waters_kJ_per_mol": -36.6}]}, {"species": "[Ga(HO₂)₃(H₂O)₂]", "spin": "singlet", "coordination_number": 5, "shape": "trigonal bipyramidal", "opposite_each_other": ["H₂O and H₂O"], "bonds_to_the_centre": [{"donor": "O of HO₂", "B3LYP-D4_lengths_Å": [1.897, 1.898, 1.898], "ωB97M-V_bond_orders": [0.58, 0.58, 0.59]}, {"donor": "H₂O", "B3LYP-D4_lengths_Å": [2.053, 2.067], "ωB97M-V_bond_orders": [0.36, 0.35]}], "ωB97M-V_charges_e": {"Ga": 1.34, "HO₂, on average": -0.55, "H₂O, on average": 0.16}, "the_ligands'_movable_protons_are_on": {"O": 3}, "most_positive_proton": {"on": "O", "ωB97M-V_charge_e": 0.442, "B3LYP-D4_bond_length_Å": 0.972}, "ωB97M-V_levels_eV": {"highest filled": -9.852, "lowest empty": 0.637}, "ωB97M-V_dipole_D": 4.31, "ωB97M-V_SMD_solvation_energy_kJ_per_mol": -133.5, "CCSD_T1_diagnostic": 0.0143, "B3LYP-D4_zero_point_energy_kJ_per_mol": 267.3, "symmetry_number": 6, "searched": {"relaxations by the learned potential": 660, "constitutions ranked by DFT": 47, "forms that DFT began to relax": 15}, "other_forms": [{"form": "[Ga(HO₂)₂(H₂O₂)(OH)(H₂O)]", "spin": "singlet", "shape": "trigonal bipyramidal", "donors": {"OH of H₂O₂": 1, "O of HO₂": 2, "OH": 1, "H₂O": 1}, "the_ligands'_movable_protons_are_on": {"O": 3, "O, bound to the centre": 1}, "free_energy_above_it_with_no_outer_waters_kJ_per_mol": {"ωB97M-V": 4.1, "PBE0-D3(BJ)": 2.9, "r²SCAN-D4": 4.9, "LC-ωPBE-D3(BJ)": 3.2}}, {"form": "[Ga(HO₂)₃(H₂O)₃]", "spin": "singlet", "shape": "octahedral", "donors": {"O of HO₂": 3, "H₂O": 3}, "the_ligands'_movable_protons_are_on": {"O": 3}, "free_energy_above_it_with_no_outer_waters_kJ_per_mol": {"ωB97M-V": 12.8, "PBE0-D3(BJ)": 18.8, "r²SCAN-D4": 8.8, "LC-ωPBE-D3(BJ)": 19.9}}], "B3LYP-D4_harmonic_wavenumbers_cm⁻¹": "36 58 80 113 117 161 165 184 197 204 273 285 290 306 318 327 335 366 409 486 520 542 545 629 753 792 820 940 942 943 1322 1325 1328 1550 1558 3476 3496 3543 3722 3723 3725 3776", "B3LYP-D4_atoms_Å": "Ga 0.000 0.000 0.000; O 2.021 1.874 -0.483; O 1.518 0.994 0.559; O 0.280 -1.728 -2.184; O 0.226 -1.737 -0.732; O -2.243 0.403 1.625; O -1.749 0.676 0.286; O -0.031 0.883 -1.854; O 0.014 -0.926 1.848; H 1.789 2.756 -0.140; H -0.574 -2.130 -2.427; H -2.219 1.284 2.041; H 0.782 1.437 -1.835; H 0.146 0.120 -2.451; H 0.743 -0.678 2.441; H -0.817 -0.578 2.251", "forms_compared_with_outer_waters": {"about": "Each is from its own search, and as DFT left it. Their free energies are by ωB97M-V and the learned potential's vibrations, and are unsure by about 10 kJ/mol. ", "forms": [{"form": "[Ga(HO₂)₃(H₂O)₂]", "spin": "singlet", "shape": "trigonal bipyramidal", "donors": {"O of HO₂": 3, "H₂O": 2}, "the_ligands'_movable_protons_are_on": {"O": 3}, "free_energy_kJ_per_mol": 0}, {"form": "[Ga(HO₂)₃(H₂O)₃]", "spin": "singlet", "shape": "octahedral", "donors": {"O of HO₂": 3, "H₂O": 3}, "the_ligands'_movable_protons_are_on": {"O": 3}, "free_energy_kJ_per_mol": 7}, {"form": "[Ga(HO₂)₂(H₂O₂)(OH)(H₂O)]", "spin": "singlet", "shape": "trigonal bipyramidal", "donors": {"OH of H₂O₂": 1, "O of HO₂": 2, "OH": 1, "H₂O": 1}, "the_ligands'_movable_protons_are_on": {"O": 3, "O, bound to the centre": 1}, "free_energy_kJ_per_mol": 21}]}, "its_clusters_with_outer_waters": [{"hydrogen_bonds_given_to_the_outer_waters": 5, "hydrogen_bonds_taken_from_them": 6, "ωB97M-V_charge_on_them_e": 0.1, "B3LYP-D4_bonds_to_the_centre_Å": {"O of HO₂": [1.9, 1.91, 1.915], "H₂O": [2.02, 2.031]}, "ωB97M-V_chemical_potential_less_that_with_no_outer_waters_kJ_per_mol": -20.8}], "the_first_cluster's_B3LYP-D4_atoms_Å": "Ga 0.000 0.000 0.000; O 2.153 1.843 -0.223; O 1.278 1.215 0.748; O 0.194 -2.544 -1.250; O 0.032 -1.900 0.038; O -2.740 0.735 0.138; O -1.616 0.662 -0.775; O 0.901 0.194 -1.797; O -0.779 -0.020 1.875; H 1.718 2.739 -0.360; H -0.663 -2.346 -1.701; H -2.678 1.683 0.475; H 1.507 0.959 -1.674; H 0.356 0.314 -2.627; H -0.534 -0.756 2.525; H -1.750 0.002 1.781; O -0.677 0.276 -3.946; H -0.263 -0.033 -4.766; H -1.215 -0.484 -3.604; O -1.370 3.192 -1.758; H -1.381 2.257 -1.437; H -1.842 3.129 -2.616; O -2.460 3.268 0.854; H -1.610 3.301 1.354; H -2.211 3.541 -0.053; O -4.772 -1.588 -2.897; H -4.801 -0.641 -2.619; H -5.007 -1.582 -3.837; O 1.808 -2.775 1.822; H 1.202 -2.546 1.065; H 2.103 -3.687 1.681; O -2.053 -1.483 -2.443; H -3.000 -1.665 -2.646; H -2.064 -0.715 -1.823; O -4.504 1.006 -2.010; H -5.287 1.523 -1.766; H -3.972 0.926 -1.183; O -0.022 -1.845 3.589; H -0.708 -2.500 3.792; H 0.661 -2.333 3.063; O 0.890 4.177 -0.545; H 0.101 3.912 -1.075; H 0.563 4.206 0.377; O -2.802 2.180 -3.967; H -3.424 1.770 -3.327; H -2.080 1.523 -4.062; O 0.040 3.301 2.006; H 0.508 2.489 1.686; H 0.263 3.397 2.943; O 3.047 -0.269 2.314; H 2.725 -1.182 2.171; H 2.429 0.282 1.783"}], "run_times": ["a search by a learned potential (OrbMol-v2, with a cheap continuum), with single points by B3LYP-D4 in C-PCM water in PySCF, 3 runs (3 to 19 atoms): 18 to 301 s each on 8 vCPUs (AMD EPYC).", "relaxation of the likeliest forms by B3LYP-D4 in C-PCM water, in PySCF, 5 runs (16 to 19 atoms): 59 to 1,347 s each on 8 vCPUs (AMD EPYC).", "a search by a learned potential (OrbMol-v2, with a cheap continuum), with single points and forces by B3LYP-D4 in C-PCM water in PySCF, 2 runs (19 atoms): 425 to 447 s each on 8 vCPUs (AMD EPYC, Intel Xeon).", "relaxation of the likeliest forms by B3LYP-D4 in C-PCM water, in PySCF, 2 runs (3 atoms): 17 to 31 s each on 4 vCPUs (AMD EPYC).", "vibrations by B3LYP-D4 in C-PCM water, in PySCF, 2 runs (3 atoms): 5 to 7 s each on 4 vCPUs (AMD EPYC).", "def2-TZVPD single points in PySCF, in four functionals in SMD water, and in ωB97M-V also in C-PCM and a vacuum, 16 runs (3 to 19 atoms): 11 to 607 s each on 4 vCPUs (AMD EPYC, Intel Xeon).", "vibrations by B3LYP-D4 in C-PCM water, in PySCF, 5 runs (16 to 19 atoms): 180 to 356 s each on 16 vCPUs (AMD EPYC, Intel Xeon).", "a search of outer waters by a learned potential (OrbMol-v2, with a cheap continuum), 8 runs (39 to 55 atoms): 526 to 1,185 s each on 32 vCPUs (AMD EPYC, Intel Xeon).", "relaxation with outer waters by B3LYP-D4 in C-PCM water, in PySCF, 8 runs (39 to 55 atoms): 289 to 1,600 s each on 16 vCPUs (AMD EPYC, Intel Xeon).", "vibrations with outer waters by B3LYP-D4 in C-PCM water, in PySCF, 7 runs (39 to 55 atoms): 663 to 2,518 s each on 32 vCPUs (AMD EPYC).", "def2-TZVPD single points in PySCF, in three functionals in SMD water, 3 runs (55 atoms): 528 to 866 s each on 32 vCPUs (AMD EPYC, Intel Xeon).", "def2-TZVPD single points in PySCF, in three functionals in SMD water, 3 runs (39 atoms): 1,070 to 1,214 s each on 8 vCPUs (AMD EPYC).", "a search by a learned potential (OrbMol-v2, with a cheap continuum), with single points by B3LYP-D4 in C-PCM water in PySCF (22 atoms): 275 s on 16 vCPUs (AMD EPYC).", "a search by a learned potential (OrbMol-v2, with a cheap continuum), with single points and forces by B3LYP-D4 in C-PCM water in PySCF, 2 runs (19 atoms): 268 to 410 s each on 16 vCPUs (AMD EPYC).", "a search for forms with more bound waters by a learned potential (OrbMol-v2, with a cheap continuum), with single points by B3LYP-D4 in C-PCM water in PySCF (19 atoms): 101 s on 8 vCPUs (AMD EPYC).", "def2-TZVPD single points in PySCF, in three functionals in SMD water, 2 runs (52 atoms): 1,174 to 1,364 s each on 16 vCPUs (AMD EPYC, Intel Xeon)."]}